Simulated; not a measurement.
{"formula": "HfSnO4", "space_group": "I4_1md", "property": "Bader charges", "method": {"name": "r²SCAN, with Bader's analysis of the density", "program": "our DFT code", "known_error": "In our tests on over 100 crystals, our DFT code's and VASP's mean charges of an element differed by 0.01 e in the median, and by about 0.3 e at most, in perchlorates, where our DFT code's match a calculation with all the electrons."}, "notes": ["A Bader charge is not an oxidation state: in a salt it's usually smaller, and in an alloy it also counts how the atoms share the space.", "Our own script averages the atoms' charges, and gives any maximum of the density on a bond between two like atoms of a non-metal or metalloid to those atoms.", "The values leave out spin–orbit coupling.", "The remaining notes are on the crystal's structure and ground state.", "The gap in r²SCAN is typically 20 to 30% too narrow, by our tests."], "caution": "The crystal's structure or ground state is in some doubt; see the notes after the results.", "values": {"mean_charges_e": {"Hf": 2.77, "Sn": 2.62, "O": -1.35}, "mean_basin_volumes_Å3": {"Hf": 10.0, "Sn": 9.9, "O": 13.6}}, "structure": {"cell": {"a": 6.788, "c": 6.439}, "sites": [["Hf", "4a", 0, 0, 0], ["Sn", "4a", 0, 0, 0.4966], ["O", "8b", 0, 0.1952, 0.7461], ["O", "8b", 0, 0.1949, 0.25]], "relaxed_in": "r²SCAN", "starting_structure": "a calculated one from the Alexandria database"}, "ground_state": {"method": "r²SCAN", "program": "our DFT code", "energy_above_hull_meV_per_atom": 50, "magnetic_order": "none"}, "notes_on_the_results": {"notes": ["The remaining notes are on the crystal's structure and ground state.", "Learned potentials relaxed some other structures of this formula and put them higher, and DFT didn't calculate them, so one may still be lower."]}, "run_times": {"this_property": ["Our DFT code, r²SCAN single point with Bader charges (12 atoms, 256 k-points): 19 s on 4 vCPUs (AMD EPYC)."]}}